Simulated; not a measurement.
{"material": "amorphous SiO₂/largely crystalline HfO₂ with an oxide layer of 75% Sm and 25% P", "family": "dipole layers between amorphous silica and largely crystalline hafnia", "design": {"dopant": "Sm", "codopant": "P", "share": 25}, "added_cations_1e14_per_cm2": {"P": 1.81, "Sm": 5.44}, "method": "Learned potentials made this structure. NEP89 quenched the two films, and PET-MAD relaxed them, and then, with every mass set to 25 u, melted the middle of the stack at 5000 K, held it at 3200 K for 4.5 ps, cooled it to 1400 K in 9 ps and then to 100 K, and relaxed it. r²SCAN in our DFT code at 500 eV (PAW, Γ point, dipole correction) then relaxed it for up to 12 steps, towards 0.12 eV/Å. Atoms tagged 0 stayed where the potentials put them, and those tagged 2 moved as one body. The undoped stacks' and crystalline oxides' values were calculated beforehand in our DFT code, with the same PAW files. A threshold shift is the vacuum step of a blank, which is the same stack with a layer of HfO₂, less this stack's. The learned potential is poor for open 4f shells, so it melted Y in place of Sm, and only the DFT relaxation tells the two apart. There Sm is trivalent, with its 4f electrons held in the core, so their levels are left out of the gap. In trials with P alone, no chain of bonds joined the silica to the hafnia in 3 of 16 cells. The shift of such a cell is that of two separate faces with the oxide between them, and not of a bonded gate stack.", "check_against_measurements": "This method missed its check: for six elements, differences between mean shifts were 0.32 V off, where 0.25 was allowed and predicting no change gives 0.44. That supports a large change's direction, and not its size. The other quantities are unchecked. No measured shift was compared for P. No measured shift was compared for Sm.", "limits": "There is no silicon channel, gate metal or fixed charge, and the layer was put at the interface by hand. The potentials have no explicit long-range electrostatics. PET-MAD's energies favour large dipoles more than r²SCAN's do, so it probably exaggerates differences between layers. The slab's free faces can set its gap. The melt's height is fixed by an assumed volume for each oxide, which the added thickness mostly repeats.", "note": "This is one small glass. Its step scatters from glass to glass by 0.6 to 1.2 V, depending on the layer, so only the mean of many is a prediction. A state's shares are as our DFT code divides it among the atoms, and another division would give other shares.", "caution": "Some of these results are doubtful; see the notes after them.", "zero_of_the_shifts": "The blank only adds HfO₂ to HfO₂, which should shift nothing, yet its vacuum step lies 0.26 ± 0.05 V from that of the stack with no layer, for an unknown cause. So the zero of these shifts is unsure by about that much, and those from the blank were mostly more negative than the measured ones.", "threshold_shift_of_all_cells_V": {"mean": -0.531, "standard_error": 0.08, "cells": 126, "mean_from_the_stack_with_no_layer": -0.278}, "r2SCAN": {"vacuum_step_hafnia_less_silica_eV": 0.094, "slab_gap_eV": 4.052, "highest_filled_state_shares": {"O": 0.95, "Si": 0.0, "Hf": 0.05, "Sm": 0.0, "P": 0.0}, "lowest_empty_state_shares": {"O": 0.7, "Si": 0.23, "Hf": 0.02, "Sm": 0.05, "P": 0.0}, "threshold_shift_V": -1.1, "largest_force_left_eV_per_angstrom": 0.137, "dopants": {"P": {"effective_coordination_number": 3.94, "oxygen_bond_angstrom": 1.539, "share_of_its_oxygens_on_Si": 0.25, "share_of_its_oxygens_on_Hf": 0.38}, "Sm": {"effective_coordination_number": 5.19, "oxygen_bond_angstrom": 2.324, "share_of_its_oxygens_on_Si": 0.44, "share_of_its_oxygens_on_Hf": 0.56}}, "Si_O_Si_bridges": 39, "oxygens_on_one_Si": 18, "O_O_bonds": 0}, "structure_from_the_learned_potentials": {"cell_angstrom": [10.5, 10.5, 30.0], "elements": "O Si O Si O O O O O O Si O Si O O O O Si O Si O O O Si O O Si O O O O Si Si Si O O Si O Si O O O O O O O Si Si Si O Si O Si Si O Si O O O O Si O Si Si O O O O O O Si O O Hf O O Hf Hf Hf Hf O Hf O O Hf O Hf Hf Hf Hf O Hf O O O Hf O O Hf Hf O O O O O O O O O O O Hf Hf O O O O O Hf O Hf Hf O Hf Hf O O O Hf O O O O O O O Hf O O O O O O O O Sm O P O O Sm Sm P O O O O O O Sm O O Sm O Sm O", "tags": "0111001110100100101001000110011000001110001100011101000001111011111110112112122221121222211112211221122221221212112122212112111222211211111212111111111111111111111111", "positions_angstrom": [[3.092, 1.121, 7.806], [9.121, 10.424, 12.58], [5.378, 5.788, 9.944], [6.832, 10.298, 10.814], [2.183, 6.984, 6.015], [3.866, 6.94, 8.056], [1.664, 2.176, 9.848], [7.798, 9.674, 11.98], [1.71, 8.945, 12.006], [9.058, 6.115, 8.724], [0.791, 9.364, 10.781], [5.565, 9.463, 7.648], [1.804, 0.98, 8.772], [0.391, 5.629, 10.672], [3.583, 2.873, 5.992], [0.832, 9.074, 6.654], [9.142, 3.109, 10.862], [8.568, 6.41, 7.214], [1.704, 10.077, 9.627], [7.041, 9.083, 8.21], [3.903, 4.361, 8.289], [10.213, 10.459, 11.373], [1.005, 6.893, 8.327], [4.42, 4.039, 6.775], [9.868, 6.897, 6.325], [7.37, 6.078, 11.762], [8.708, 4.72, 14.786], [9.535, 0.22, 5.646], [8.294, 2.97, 8.275], [0.557, 2.343, 12.415], [5.414, 0.202, 11.377], [8.001, 0.454, 6.178], [0.483, 0.132, 6.38], [3.167, 1.306, 6.201], [6.786, 10.088, 5.44], [8.024, 4.979, 6.591], [1.869, 5.484, 11.386], [6.659, 3.621, 10.482], [2.392, 9.326, 16.361], [7.524, 7.674, 7.456], [7.779, 2.079, 6.0], [0.487, 0.898, 7.827], [6.94, 9.044, 9.788], [5.567, 7.407, 19.326], [7.997, 10.326, 7.708], [5.934, 3.531, 6.982], [3.774, 6.914, 6.411], [7.921, 2.722, 9.866], [1.83, 2.437, 11.441], [2.943, 1.462, 12.078], [7.532, 3.424, 6.924], [5.222, 4.557, 12.343], [3.947, 5.738, 9.162], [5.308, 9.598, 6.051], [4.627, 8.132, 5.7], [0.841, 7.464, 6.803], [4.285, 0.281, 5.634], [7.464, 1.185, 10.154], [9.281, 6.185, 14.611], [8.659, 1.449, 12.889], [9.498, 2.752, 12.412], [4.343, 5.45, 5.947], [10.408, 6.668, 9.505], [6.232, 5.148, 11.17], [1.624, 8.706, 15.012], [10.301, 8.129, 10.252], [1.948, 6.152, 12.834], [2.861, 6.085, 10.276], [7.095, 4.753, 14.71], [1.712, 0.873, 5.569], [6.379, 6.585, 18.135], [9.266, 3.872, 13.508], [3.759, 3.13, 22.553], [5.303, 8.237, 15.321], [4.97, 4.751, 20.411], [8.96, 8.377, 24.507], [2.575, 6.966, 14.514], [10.256, 3.126, 24.136], [2.345, 8.378, 23.035], [5.008, 3.126, 24.137], [6.48, 10.126, 22.745], [5.765, 9.392, 18.426], [2.854, 8.339, 20.838], [9.009, 6.625, 22.55], [8.641, 10.208, 20.246], [8.959, 1.379, 24.507], [10.256, 6.625, 24.135], [10.258, 10.125, 24.136], [7.594, 1.376, 23.032], [3.508, 5.152, 17.059], [5.43, 9.851, 20.333], [3.991, 6.566, 20.45], [3.054, 6.411, 18.71], [9.008, 10.125, 22.55], [3.711, 8.379, 24.511], [5.286, 4.231, 14.42], [7.779, 6.039, 18.67], [3.71, 4.883, 24.512], [2.344, 4.879, 23.036], [1.208, 5.496, 19.221], [2.031, 5.735, 15.914], [0.901, 4.876, 24.558], [3.71, 1.379, 24.51], [8.96, 4.878, 24.508], [1.231, 6.628, 22.747], [0.247, 3.862, 19.659], [9.01, 3.126, 22.549], [6.153, 8.375, 24.556], [5.793, 10.116, 16.301], [6.482, 3.126, 22.747], [10.193, 0.97, 20.258], [5.008, 10.125, 24.137], [3.49, 3.263, 20.19], [7.908, 8.363, 20.928], [6.152, 1.376, 24.558], [8.554, 2.845, 18.474], [1.231, 3.126, 22.748], [1.231, 10.128, 22.747], [7.595, 4.876, 23.032], [7.721, 1.474, 20.865], [2.343, 1.378, 23.036], [8.722, 6.582, 20.445], [0.1, 6.489, 20.449], [7.594, 8.377, 23.032], [3.546, 10.171, 20.365], [2.478, 5.051, 20.885], [5.533, 5.303, 17.669], [3.759, 10.127, 22.552], [5.007, 6.625, 24.136], [6.48, 6.626, 22.745], [3.76, 6.629, 22.552], [7.958, 4.706, 20.882], [7.053, 8.372, 14.464], [0.902, 8.376, 24.56], [7.572, 10.162, 18.491], [2.727, 1.467, 20.847], [9.428, 2.727, 20.478], [3.95, 10.377, 18.343], [4.116, 3.559, 15.974], [0.902, 1.376, 24.56], [5.264, 2.322, 13.881], [6.152, 4.875, 24.558], [1.339, 9.282, 17.633], [2.642, 3.91, 18.419], [9.441, 9.555, 13.874], [8.412, 7.467, 13.138], [2.884, 0.273, 15.779], [0.044, 8.38, 17.884], [3.592, 8.236, 16.552], [8.796, 1.405, 16.331], [6.544, 3.796, 19.187], [4.566, 1.525, 16.815], [8.264, 2.671, 16.951], [9.586, 8.635, 16.744], [2.387, 3.946, 11.544], [8.967, 3.89, 16.219], [4.854, 2.439, 18.993], [9.938, 8.816, 19.217], [4.504, 6.175, 15.045], [8.123, 9.852, 15.892], [0.437, 6.912, 17.894], [6.729, 2.767, 16.891], [2.69, 10.14, 13.446], [4.021, 8.514, 13.826], [5.009, 2.252, 11.834], [6.476, 7.781, 17.068]]}, "structure_after_r2SCAN": {"cell_angstrom": [10.5, 10.5, 30.0], "elements": "O Si O Si O O O O O O Si O Si O O O O Si O Si O O O Si O O Si O O O O Si Si Si O O Si O Si O O O O O O O Si Si Si O Si O Si Si O Si O O O O Si O Si Si O O O O O O Si O O Hf O O Hf Hf Hf Hf O Hf O O Hf O Hf Hf Hf Hf O Hf O O O Hf O O Hf Hf O O O O O O O O O O O Hf Hf O O O O O Hf O Hf Hf O Hf Hf O O O Hf O O O O O O O Hf O O O O O O O O Sm O P O O Sm Sm P O O O O O O Sm O O Sm O Sm O", "tags": "0111001110100100101001000110011000001110001100011101000001111011111110112112122221121222211112211221122221221212112122212112111222211211111212111111111111111111111111", "positions_angstrom": [[3.092, 1.121, 7.806], [9.316, 10.375, 12.486], [5.387, 5.829, 9.905], [6.791, 10.208, 10.899], [2.183, 6.984, 6.015], [3.866, 6.94, 8.056], [1.657, 2.166, 9.83], [7.939, 9.728, 11.915], [1.866, 8.863, 11.864], [9.058, 6.115, 8.724], [0.901, 9.326, 10.708], [5.565, 9.463, 7.648], [1.804, 0.98, 8.772], [0.399, 5.548, 10.622], [3.583, 2.873, 5.992], [0.832, 9.074, 6.654], [9.21, 2.86, 10.778], [8.568, 6.41, 7.214], [1.781, 10.025, 9.522], [7.041, 9.083, 8.21], [3.903, 4.361, 8.289], [10.356, 10.472, 11.238], [1.005, 6.893, 8.327], [4.42, 4.039, 6.775], [9.868, 6.897, 6.325], [7.58, 6.106, 11.535], [9.021, 4.646, 14.713], [9.535, 0.22, 5.646], [8.294, 2.97, 8.275], [0.7, 2.438, 12.39], [5.364, -0.044, 11.55], [8.001, 0.454, 6.178], [0.483, 0.132, 6.38], [3.167, 1.306, 6.201], [6.786, 10.088, 5.44], [8.024, 4.979, 6.591], [1.899, 5.447, 11.324], [6.776, 3.739, 10.331], [2.75, 9.073, 16.18], [7.524, 7.674, 7.456], [7.779, 2.079, 6.0], [0.487, 0.898, 7.827], [6.929, 9.042, 9.784], [5.957, 7.041, 19.041], [7.997, 10.326, 7.708], [5.934, 3.531, 6.982], [3.774, 6.914, 6.411], [7.923, 2.688, 9.841], [1.95, 2.45, 11.4], [3.086, 1.476, 11.953], [7.532, 3.424, 6.924], [5.425, 4.613, 12.268], [3.947, 5.738, 9.162], [5.308, 9.598, 6.051], [4.627, 8.132, 5.7], [0.841, 7.464, 6.803], [4.285, 0.281, 5.634], [7.156, 1.25, 10.227], [9.756, 6.029, 14.564], [8.911, 1.366, 12.961], [9.614, 2.683, 12.348], [4.343, 5.45, 5.947], [10.417, 6.633, 9.498], [6.36, 5.228, 11.064], [1.958, 8.486, 14.825], [10.343, 8.076, 10.289], [1.912, 6.087, 12.764], [2.846, 6.14, 10.233], [7.424, 4.835, 14.824], [1.712, 0.873, 5.569], [6.781, 6.208, 17.851], [9.217, 3.925, 13.242], [4.117, 2.866, 22.245], [5.695, 7.904, 15.016], [5.256, 4.412, 20.134], [9.317, 8.112, 24.199], [2.863, 6.752, 14.38], [10.614, 2.861, 23.828], [2.703, 8.113, 22.727], [5.366, 2.861, 23.829], [6.838, 9.861, 22.437], [6.066, 9.009, 18.121], [3.226, 8.053, 20.528], [9.366, 6.36, 22.242], [8.925, 9.918, 19.937], [9.317, 1.114, 24.199], [10.614, 6.36, 23.827], [10.615, 9.86, 23.828], [7.951, 1.111, 22.724], [3.926, 4.906, 16.778], [5.793, 9.55, 19.999], [4.351, 6.254, 20.163], [3.385, 6.108, 18.42], [9.366, 9.86, 22.242], [4.068, 8.114, 24.203], [5.739, 4.088, 14.261], [8.227, 5.778, 18.348], [4.068, 4.618, 24.203], [2.702, 4.614, 22.728], [1.598, 5.091, 18.875], [2.37, 5.426, 15.704], [1.258, 4.611, 24.25], [4.068, 1.114, 24.202], [9.318, 4.613, 24.2], [1.589, 6.363, 22.438], [1.049, 3.274, 19.523], [9.368, 2.862, 22.241], [6.511, 8.11, 24.247], [6.095, 9.778, 16.027], [6.839, 2.861, 22.439], [10.527, 0.6, 19.926], [5.365, 9.86, 23.828], [3.707, 2.948, 19.911], [8.224, 8.105, 20.632], [6.51, 1.111, 24.25], [9.146, 2.731, 18.26], [1.588, 2.862, 22.44], [1.589, 9.863, 22.439], [7.952, 4.611, 22.724], [8.082, 1.26, 20.493], [2.701, 1.113, 22.728], [9.084, 6.328, 20.13], [0.415, 5.91, 20.133], [7.951, 8.112, 22.724], [3.9, 9.88, 20.083], [2.833, 4.811, 20.576], [5.935, 4.914, 17.445], [4.117, 9.862, 22.244], [5.365, 6.36, 23.828], [6.838, 6.361, 22.437], [4.117, 6.364, 22.243], [8.32, 4.482, 20.615], [7.436, 8.104, 14.189], [1.26, 8.112, 24.251], [7.884, 9.836, 18.16], [3.018, 1.146, 20.578], [9.962, 2.41, 20.202], [4.21, 9.927, 18.047], [4.538, 3.302, 15.662], [1.26, 1.111, 24.252], [5.852, 2.242, 13.527], [6.51, 4.61, 24.25], [1.682, 8.944, 17.448], [3.088, 3.588, 18.04], [9.77, 9.413, 13.656], [8.99, 7.259, 12.925], [3.23, 0.016, 15.565], [0.388, 8.022, 17.642], [3.928, 7.932, 16.251], [9.427, 1.176, 16.227], [6.923, 3.305, 19.117], [4.882, 1.264, 16.647], [8.803, 2.428, 16.771], [9.952, 8.332, 16.504], [2.542, 3.951, 11.398], [9.414, 3.64, 15.964], [5.12, 1.986, 18.851], [10.236, 8.387, 18.992], [4.823, 5.902, 14.878], [8.463, 9.666, 15.724], [0.782, 6.559, 17.62], [7.261, 2.394, 16.74], [3.215, 9.955, 13.175], [4.366, 8.115, 13.537], [5.192, 2.26, 11.54], [6.782, 7.408, 16.769]]}, "notes_on_the_results": {"known_limit": "Where our DFT code holds a lanthanide's 4f shell in the core, it uses pslibrary's PAW files with an added f projector. That projector was set by agreement with VASP, so a repeat in VASP isn't wholly independent. "}, "run_times": ["melt and quench of 2 cells with the learned potential PET-MAD, 64 runs (166 atoms): 2,978 to 6,451 s each on 4 vCPUs (AMD EPYC, Intel Xeon).", "r²SCAN relaxation in our DFT code, 128 runs (166 atoms): 169 to 1,270 s each on 16 vCPUs (AMD EPYC, Intel Xeon).", "HSE06 single point in our DFT code, 3 runs (166 atoms): 434 to 578 s each on 16 vCPUs (AMD EPYC)."]}